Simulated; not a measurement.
{"formula": "CaP2O6", "space_group": "P2_1/c", "property": "elastic stiffness", "method": {"name": "r²SCAN, from the stresses under strains of about 1% with the atoms relaxed, at 0 K", "program": "dft", "known_error": "In our tests of r²SCAN on semiconductors and insulators without moments, the bulk modulus was typically 6% from the measured one (167 crystals), and the shear modulus 4%, mostly too high (57)."}, "notes": ["The constants are the independent ones, in Voigt's notation, with x along a and y in the plane of a and b.", "The first three moduli are a polycrystal's, as Hill's means of Reuss's and Voigt's bounds, and they give the sound speeds and the Debye temperature. The hydrostatic bulk modulus is a single crystal's, in the limit of zero pressure. The minimum conductivity is Cahill's estimate of what vibrations alone would carry in the same solid fully disordered, at high temperature, and isn't the crystal's.", "An elastically stable crystal can still have unstable vibrations.", "The remaining notes are on the crystal's structure and ground state.", "The gap in r²SCAN is typically 20 to 30% too narrow, by our tests."], "values": {"bulk_modulus_GPa": 56.5, "shear_modulus_GPa": 33.9, "young_modulus_GPa": 84.7, "poisson_ratio": 0.25, "elastically_stable": true, "elastic_constants_GPa": {"C11": 113, "C12": 26.7, "C13": 31.4, "C22": 103, "C23": 38.9, "C33": 99.2, "C44": 37.5, "C55": 31.5, "C66": 29.2, "C15": 1.4, "C25": -2.8, "C35": 0.1, "C46": -0.9}, "density_g_per_cm3": 2.86, "hydrostatic_bulk_modulus_GPa": 56.5, "bulk_modulus_bounds_GPa": [56.5, 56.5], "shear_modulus_bounds_GPa": [33.5, 34.2], "universal_anisotropy_index": 0.1, "bulk_over_shear_modulus": 1.67, "young_moduli_along_x_y_z_GPa": [100, 85.7, 80.2], "linear_compressibilities_along_x_y_z_per_TPa": [5.82, 5.96, 5.9], "longitudinal_sound_speed_km_per_s": 5.96, "transverse_sound_speed_km_per_s": 3.44, "mean_sound_speed_km_per_s": 3.82, "debye_temperature_K": 486, "minimum_lattice_thermal_conductivity_W_per_m_K": 1.3}, "measured": ["Measured on CaP2O6 (amorphous): Young's modulus 55.3 GPa (293 K).", "Measured: density 2.872 g/cm³ (monoclinic, crystalline polyphosphate fibre)."], "structure": {"cell": {"a": 7.002, "b": 7.732, "c": 16.988, "beta": 90.39}, "sites": [["Ca", "4e", 0.0174, 0.1348, 0.3282], ["Ca", "4e", 0.4759, 0.6132, 0.1035], ["P", "4e", 0.1403, 0.1996, 0.537], ["P", "4e", 0.2187, 0.0085, 0.145], ["P", "4e", 0.2673, 0.7138, 0.9115], ["P", "4e", 0.3717, 0.5004, 0.3051], ["O", "4e", 0.0579, 0.0658, 0.1952], ["O", "4e", 0.0819, 0.7417, 0.9626], ["O", "4e", 0.1797, 0.0548, 0.5931], ["O", "4e", 0.1948, 0.1782, 0.4531], ["O", "4e", 0.2231, 0.676, 0.6187], ["O", "4e", 0.2334, 0.1234, 0.0669], ["O", "4e", 0.24, 0.5928, 0.8436], ["O", "4e", 0.2977, 0.5926, 0.3835], ["O", "4e", 0.2994, 0.5802, 0.2312], ["O", "4e", 0.3427, 0.1886, 0.8182], ["O", "4e", 0.4084, 0.0543, 0.1916], ["O", "4e", 0.4254, 0.661, 0.9662]], "relaxed_in": "r²SCAN", "starting_structure": "a measured one from the Crystallography Open Database"}, "ground_state": {"method": "r²SCAN", "program": "dft", "energy_above_hull_meV_per_atom": 0, "magnetic_order": "none"}, "run_times": {"this_property": ["r²SCAN relaxation in a fixed cell for the elastic constants, 6 runs (72 atoms, 24 k-points): from 29 s (5 steps) to 81 s (7 steps) on 16 vCPUs, summing to 6.0 min.", "r²SCAN relaxation in a fixed cell for the elastic constants, 3 runs (72 atoms, 24 k-points): from 5 s (7 steps) to 7 s (9 steps) on one H100 GPU, summing to 19 s.", "Together these used 96 vCPU-minutes and 19 s of an H100."]}}